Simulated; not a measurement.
{"formula": "InAlP2S8", "space_group": "P222", "property": "infrared spectrum", "method": {"name": "r²SCAN+rVV10, from the harmonic vibrations at Γ and the Born charges, with the response to a field in r²SCAN", "program": "dft", "known_error": "In our tests of r²SCAN on 200 measured infrared and Raman lines of 41 crystals, half of the frequencies were within 1.6% and nine in ten within 7%, soft ones worst, but no intensity was compared with a measurement."}, "notes": ["By symmetry, the optical modes are 6A, seen in Raman spectra alone; and 9B1 + 9B2 + 9B3, seen in both Raman and infrared spectra.", "Only a few kinds of bond are examined in naming a mode's motion, so it may also stretch others.", "The lines are at their harmonic, transverse frequencies. Stability away from Γ wasn't calculated. Intensities are areas, averaged over directions and for a mole of the formula as it's written. A relative one has the largest as 100, and is null where symmetry forbids the line. Brackets give the direction of the field that is absorbed. Only the main shares of the kinetic energy are given.", "The remaining notes are on the crystal's structure and ground state.", "The gap in r²SCAN+rVV10 is typically 20 to 30% too narrow, by our tests."], "caution": "Some of these results are doubtful; see the notes after them.", "values": {"infrared_active_lines": 27, "strongest_line_cm-1": 450, "its_intensity_km_per_mol": 1480, "total_intensity_km_per_mol": 3585, "highest_polar_longitudinal_frequency_cm-1": 599, "lines": [{"frequency_cm-1": 34, "symmetry": "B2 (∥ b)", "relative_intensity": 0, "raman_active": true, "kinetic_energy": "S 71%"}, {"frequency_cm-1": 38, "symmetry": "B3 (∥ a)", "relative_intensity": 0, "raman_active": true, "kinetic_energy": "S 43%, In 43%"}, {"frequency_cm-1": 52, "symmetry": "B1 (∥ c)", "relative_intensity": 0, "raman_active": true, "kinetic_energy": "S 48%, In 27%"}, {"frequency_cm-1": 62, "symmetry": "B3 (∥ a)", "relative_intensity": 0, "raman_active": true, "kinetic_energy": "S 85%"}, {"frequency_cm-1": 66, "symmetry": "B1 (∥ c)", "relative_intensity": 0, "raman_active": true, "kinetic_energy": "S 55%, In 33%"}, {"frequency_cm-1": 85, "symmetry": "B2 (∥ b)", "relative_intensity": 0, "raman_active": true, "kinetic_energy": "S 84%"}, {"frequency_cm-1": 89, "symmetry": "B3 (∥ a)", "relative_intensity": 0, "raman_active": true, "kinetic_energy": "S 77%"}, {"frequency_cm-1": 130, "symmetry": "B1 (∥ c)", "relative_intensity": 1, "raman_active": true, "kinetic_energy": "S 67%, Al 27%"}, {"frequency_cm-1": 136, "symmetry": "B2 (∥ b)", "relative_intensity": 0, "raman_active": true, "kinetic_energy": "S 72%, Al 21%"}, {"frequency_cm-1": 137, "symmetry": "A", "relative_intensity": null, "raman_active": true, "kinetic_energy": "S 100%"}, {"frequency_cm-1": 150, "symmetry": "A", "relative_intensity": null, "raman_active": true, "kinetic_energy": "S 100%"}, {"frequency_cm-1": 195, "symmetry": "B1 (∥ c)", "relative_intensity": 0, "raman_active": true, "kinetic_energy": "S 76%, P 20%"}, {"frequency_cm-1": 196, "symmetry": "B3 (∥ a)", "relative_intensity": 0, "raman_active": true, "kinetic_energy": "S 79%, P 18%"}, {"frequency_cm-1": 210, "symmetry": "B2 (∥ b)", "relative_intensity": 0, "raman_active": true, "kinetic_energy": "S 71%, P 21%"}, {"frequency_cm-1": 217, "symmetry": "B1 (∥ c)", "relative_intensity": 0, "raman_active": true, "kinetic_energy": "S 75%, P 22%"}, {"frequency_cm-1": 249, "symmetry": "B2 (∥ b)", "relative_intensity": 19, "raman_active": true, "kinetic_energy": "S 47%, In 45%"}, {"frequency_cm-1": 304, "symmetry": "B1 (∥ c)", "relative_intensity": 0, "raman_active": true, "kinetic_energy": "S 91%"}, {"frequency_cm-1": 305, "symmetry": "B3 (∥ a)", "relative_intensity": 0, "raman_active": true, "kinetic_energy": "S 89%"}, {"frequency_cm-1": 334, "symmetry": "A", "relative_intensity": null, "raman_active": true, "kinetic_energy": "S 100%"}, {"frequency_cm-1": 341, "symmetry": "B3 (∥ a)", "relative_intensity": 1, "raman_active": true, "kinetic_energy": "S 72%, Al 17%"}, {"frequency_cm-1": 350, "symmetry": "A", "relative_intensity": null, "raman_active": true, "kinetic_energy": "S 100%"}, {"frequency_cm-1": 367, "symmetry": "B2 (∥ b)", "relative_intensity": 23, "raman_active": true, "kinetic_energy": "S 77%, P 16%"}, {"frequency_cm-1": 380, "symmetry": "B1 (∥ c)", "relative_intensity": 1, "raman_active": true, "kinetic_energy": "S 53%, Al 39%"}, {"frequency_cm-1": 404, "symmetry": "B2 (∥ b)", "relative_intensity": 0, "raman_active": true, "kinetic_energy": "S 51%, Al 41%"}, {"frequency_cm-1": 408, "symmetry": "A", "relative_intensity": null, "raman_active": true, "kinetic_energy": "S 100%"}, {"frequency_cm-1": 425, "symmetry": "A", "relative_intensity": null, "raman_active": true, "kinetic_energy": "S 100%"}, {"frequency_cm-1": 450, "symmetry": "B3 (∥ a)", "relative_intensity": 100, "raman_active": true, "kinetic_energy": "Al 44%, S 32%, P 24%"}, {"frequency_cm-1": 528, "symmetry": "B1 (∥ c)", "relative_intensity": 19, "raman_active": true, "kinetic_energy": "P 59%, S 40%", "motion": "stretches P–S"}, {"frequency_cm-1": 530, "symmetry": "B2 (∥ b)", "relative_intensity": 33, "raman_active": true, "kinetic_energy": "P 65%, S 32%", "motion": "stretches P–S"}, {"frequency_cm-1": 534, "symmetry": "B3 (∥ a)", "relative_intensity": 9, "raman_active": true, "kinetic_energy": "P 59%, S 39%", "motion": "stretches P–S"}, {"frequency_cm-1": 561, "symmetry": "B1 (∥ c)", "relative_intensity": 11, "raman_active": true, "kinetic_energy": "P 50%, S 41%", "motion": "stretches P–S"}, {"frequency_cm-1": 585, "symmetry": "B2 (∥ b)", "relative_intensity": 16, "raman_active": true, "kinetic_energy": "P 50%, S 38%", "motion": "stretches P–S"}, {"frequency_cm-1": 595, "symmetry": "B3 (∥ a)", "relative_intensity": 4, "raman_active": true, "kinetic_energy": "P 48%, S 27%, Al 25%", "motion": "stretches P–S"}]}, "structure": {"cell": {"a": 5.658, "b": 6.095, "c": 9.413}, "sites": [["In", "1a", 0, 0, 0], ["Al", "1g", 0, 0.5, 0.5], ["P", "1c", 0, 0.5, 0], ["P", "1h", 0.5, 0.5, 0.5], ["S", "4u", 0.2125, 0.2977, 0.122], ["S", "4u", 0.276, 0.3012, 0.6146]], "relaxed_in": "r²SCAN+rVV10", "starting_structure": "a calculated one, made by putting other elements into a structure from the Materials Project or the Crystallography Open Database and relaxing it with the learned potential PET-OMat"}, "ground_state": {"method": "r²SCAN+rVV10", "program": "dft", "energy_above_hull_meV_per_atom": 67, "magnetic_order": "none"}, "notes_on_the_results": {"notes": ["The Born charges, as means over directions and each element's atoms, are 2.44 for In, 2.11 for Al, 2.40 for P and −1.17 for S. A line's dipole needn't follow from the mean Born charges, since their principal values run from 1.35 to 4.48 for In, from 0.88 to 3.82 for Al, from 1.33 to 4.19 for P and from −2.15 to −0.36 for S.", "In this method a strain lowers the structure's energy, so it is mechanically unstable, and these values are for it undistorted."]}, "run_times": {"this_property": ["r²SCAN+rVV10 finite-difference Γ-point phonons with their ground state (12 atoms, 48 k-points): 58 s on 16 vCPUs (AMD EPYC).", "r²SCAN DFPT permittivity and Born charges with their ground state (12 atoms, 48 k-points, further k-points of its own for the field's response): 12 s on 16 vCPUs (AMD EPYC).", "Together these used 19 vCPU-minutes."]}}